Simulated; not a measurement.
{"formula": "Ca(HSeO4)2·H2O", "space_group": "P2_1/c", "property": "spin–orbit splittings at the band edges", "method": {"name": "r²SCAN with spin–orbit coupling", "program": "dft", "known_error": "In our tests on 11 semiconductors with no atom heavier than tellurium, r²SCAN's split-off energies were typically 5% under the measured ones (in Carrier and Wei, arXiv:cond-mat/0403409), while its gaps are usually too narrow, and its spin splittings have had only one test against measurement (Sakano et al., arXiv:1205.3005)."}, "notes": ["The bands, and so the gap, were made self-consistent with spin–orbit coupling, with no atom moved.", "The crystal has an inversion, which with time reversal keeps every level twofold, so no band's spins are split.", "The remaining notes are on the crystal's structure and ground state.", "The gap in r²SCAN+rVV10 is typically 20 to 30% too narrow, by our tests."], "values": {"r²SCAN_gap_without_the_coupling_eV": 4.47, "r²SCAN_gap_with_the_coupling_eV": 4.48, "valence_top_at": "Γ", "conduction_bottom_at": "Γ", "valence_spin_splitting_meV": 0, "valence_spin_splitting_coefficient_α_eV_Å": 0, "conduction_spin_splitting_meV": 0, "conduction_spin_splitting_coefficient_α_eV_Å": 0}, "structure": {"cell": {"a": 5.743, "b": 14.903, "c": 8.072, "beta": 92}, "sites": [["Ca", "4e", 0.2221, 0.1038, 0.0766], ["H", "4e", 0.1471, 0.2003, 0.5001], ["H", "4e", 0.1627, 0.205, 0.6919], ["H", "4e", 0.2586, 0.5086, -0.0361], ["H", "4e", 0.4861, 0.7043, 0.9083], ["Se", "4e", 0.239, 0.5765, 0.2193], ["Se", "4e", 0.2787, 0.6324, 0.7089], ["O", "4e", 0.0041, 0.6358, 0.1824], ["O", "4e", 0.0235, 0.665, 0.6385], ["O", "4e", 0.2041, 0.5259, 0.3972], ["O", "4e", 0.2348, 0.2281, 0.5925], ["O", "4e", 0.2462, 0.0119, 0.5818], ["O", "4e", 0.2743, 0.5258, 0.7596], ["O", "4e", 0.3146, 0.6888, 0.8928], ["O", "4e", 0.4783, 0.6338, 0.2164], ["O", "4e", 0.4962, 0.6589, 0.5971]], "relaxed_in": "r²SCAN+rVV10", "starting_structure": "a measured one from the Crystallography Open Database"}, "ground_state": {"method": "r²SCAN+rVV10", "program": "dft", "energy_above_hull_meV_per_atom": 1, "magnetic_order": "none"}, "notes_on_the_results": {"notes": ["Without the coupling, neither edge is a threefold level that lies clear of the other bands, so no split-off energy is given."]}, "run_times": {"this_property": ["r²SCAN single point, 2 runs (64 atoms): 15 s (18 k-points) and 18 s (60 k-points) on 16 vCPUs (AMD EPYC).", "r²SCAN single point with band energies, 2 runs (64 atoms, 18 k-points): 17 s (bands at 5 k-points) and 34 s (bands at 46 k-points) on 16 vCPUs (AMD EPYC).", "r²SCAN+SOC single point with band energies (64 atoms, 18 k-points, with a search for the band edges over many further k-points): 65 s on 16 vCPUs (AMD EPYC).", "Together these used 40 vCPU-minutes."]}}